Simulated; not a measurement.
{"formula": "Mg4P6N12S", "space_group": "I-43m", "property": "point defect", "of": {"defect": "Li on Mg's site"}, "method": {"name": "HSE06 supercell at one k-point, with the atoms held where r²SCAN left them after a search in PBEsol, and corrected for its size", "program": "VASP 6.6.1, with our DFT code for the band gap and the permittivities, and pydefect 0.10.1 for the correction", "known_error": "Only two deep acceptors' levels were checked, which were 0.06 and 0.13 eV deeper than measured; it binds localised holes less deeply than our study in r²SCAN, by up to 2 eV in the widest gaps."}, "notes": ["Only the nearest neighbours are listed, so longer bonds may be left out.", "The remaining notes are on the crystal's structure and ground state.", "The gap in r²SCAN is typically 20 to 30% too narrow, by our tests."], "caution": "Some of these results are doubtful; see the notes after them.", "values": {"host_band_gap_eV": 6.35, "stable_charges": [0, -1], "further_charges_may_be_stable": true, "transition_levels": [{"charges": "0/-1", "above_valence_band_eV": 0.86, "below_conduction_band_eV": 5.49}]}, "structure": {"cell": {"a": 8.285}, "sites": [["Mg", "8c", 0.1713, 0.1713, 0.1713], ["P", "12d", 0.25, 0.5, 0], ["N", "24g", 0.1428, 0.1428, 0.4173], ["S", "2a", 0, 0, 0]], "relaxed_in": "r²SCAN", "starting_structure": "a measured one from the Crystallography Open Database"}, "ground_state": {"method": "r²SCAN", "program": "our DFT code", "energy_above_hull_meV_per_atom": 0, "magnetic_order": "none"}, "notes_on_the_results": {"notes": ["Charges from +3 to −1 were calculated, in a supercell of 92 atoms whose images lie 11.7 Å apart. There, at one mean-value k-point, away from Γ, VASP relaxed 18 defect structures with PBEsol, and then, with r²SCAN, the best at each charge that the defect held. A relaxation stops, often at its first step in the second functional, once it is predicted to gain under 4 meV more in the first or 8 meV in the second, and that gain is counted. One that runs out of steps may have up to 50 meV left. The size correction (after Kumagai and Oba) uses a static permittivity of 7.4.", "VASP then ran HSE06 on two of the defect's structures and on the perfect cell, with the atoms held. Those are the states that were stable in r²SCAN or might become so, and the hybrid hasn't tested any other charge. The valence-band top is the perfect cell's highest level, moved by r²SCAN's step from its k-point to the true top, and the gap of 6.4 eV is HSE06's by our DFT code.", "As the Fermi level rises through the gap, the defect's charge goes from 0 to −1. (0/−1) lies 0.86 eV above the valence-band top and 5.49 eV below the conduction-band bottom. No positive state was found to be stable in the gap (but no starting structure put a second hole into the first one's distortion).", "Counting from the valence-band top, the study from r²SCAN's energies, in the same gap, has (0/−1) at 1.47 eV. That study's energy at a charge of 0 isn't plain r²SCAN's, whose self-interaction tends to spread a carrier. The trapped hole's energy is taken from its orbital, as calculated in the same structure without that carrier.", "At a charge of −1, it has 3 N at 2.05 Å and 1 S at 2.55 Å, where Mg had 3 N at 2.07 Å and 1 S at 2.46 Å. At a charge of 0, with one unpaired electron and 86% of the atoms' spin on one S, it has 3 N at 1.94 Å, where Mg had 3 N at 2.07 Å and 1 S at 2.46 Å (of which 1 S is now 3.23 Å away), and lies 0.4 Å off the site.", "With self-interaction taken out, the study in r²SCAN traps a hole 1.47 eV from the valence-band top, at a charge of 0. Methods can differ by half an eV or more on such a carrier, even on one structure.", "HSE06 often makes so wide a gap too narrow, by a few tenths of an eV or, in the widest, by over 2 eV, so levels may lie further from one edge or both than is given, and one just inside the true gap may be missed."]}, "run_times": {"this_property": ["Our DFT code, r²SCAN single point (23 atoms, 32 k-points): 11 s on 4 vCPUs (AMD EPYC).", "Our DFT code, HSE06 single point with band energies (23 atoms, 3×3×3 k-mesh, bands at 2 k-points): 33 s on 16 vCPUs (AMD EPYC).", "Our DFT code, r²SCAN single point with band energies (23 atoms, 4×4×4 k-mesh, bands at 4 k-points): 13 s on 4 vCPUs (AMD EPYC).", "Our DFT code, r²SCAN DFPT Γ-point phonons, permittivity and Born charges with their ground state (23 atoms, 32 k-points, further k-points of its own for the field's response): 92 s on 16 vCPUs (Intel Xeon).", "pydefect, finite-size charge corrections, 25 runs: 2 to 4 s each on 4 vCPUs, summing to 61 s.", "Its runs, timed or not, include those on the perfect crystal, and the semilocal search for the defect's structures."]}}